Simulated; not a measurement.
{"formula": "Sr3Ta2O8", "space_group": "C2/c", "property": "effective masses", "method": {"name": "r²SCAN without spin–orbit coupling or phonons, as the bare bands' conductivity masses, averaged over each edge's carriers at 300 K", "program": "The DFT code and BoltzTraP2 26.3.1"}, "notes": ["A carrier's mass is the harmonic mean over directions.", "The distance to the next band is the least at one k-point, among the states within 0.1 eV of the edge.", "Spin–orbit coupling on its heavy atoms can change the masses markedly.", "Values are capped at 50 mₑ. A heavier mass is only rough, and the interpolation's noise can make it far too light.", "Coordinates of k are in the reciprocal axes of the conventional cell.", "The remaining notes are on the crystal's structure and ground state.", "In a wide-gap oxide of Ti, V, Nb, Ta, Mo or W, the gap in r²SCAN is typically 0 to 15% below the measured edge of absorption, by our tests."], "caution": "Some of these results are doubtful; see the notes after them.", "values": {"electron_mass_mₑ": 3.2, "electron_masses_by_direction_mₑ": {"along b": 2.2, "at 10° from the normal to the bc plane": 3.7, "at 10° from c": 4.8}, "electron_density_of_states_mass_mₑ": 4.4, "effective_density_of_conduction_states_at_300_K_per_cm3": 2.3e+20, "conduction_bottom_at": "near k = (0, 0.42, 0)", "distance_to_the_next_conduction_band_eV": 0.05, "hole_mass_mₑ": 8.5, "hole_masses_by_direction_mₑ": {"at 4° from [101]": 3.4, "at 2° from [10−1]": 19, "along b": "over 50"}, "hole_density_of_states_mass_mₑ": 12, "effective_density_of_valence_states_at_300_K_per_cm3": 9.8e+20, "valence_top_at": "Γ", "distance_to_the_next_valence_band_eV": 0.02}, "structure": {"cell": {"a": 9.883, "b": 9.081, "c": 9.608, "beta": 112.71}, "sites": [["Sr", "4e", 0, 0.2392, 0.25], ["Sr", "8f", 0.1845, 0.0535, 0.0028], ["Ta", "8f", 0.0669, 0.3571, 0.6227], ["O", "8f", -0.0468, 0.4498, 0.0867], ["O", "8f", 0.0554, 0.1774, 0.521], ["O", "8f", 0.1199, 0.2914, 0.846], ["O", "8f", 0.231, 0.0882, 0.2969]], "relaxed_in": "r²SCAN", "starting_structure": "a calculated one from the Materials Project"}, "ground_state": {"method": "r²SCAN", "program": "dft", "energy_above_hull_meV_per_atom": 68, "magnetic_order": "none"}, "notes_on_the_results": {"notes": ["The valence band comes within 0.02 eV of its top at a point near k = (0, 0.42, 0) too.", "Holes, whose edge lies at Γ: 3.37 mₑ at 4° from [101], 19.4 at 2° from [10−1] and 160 along b, with a harmonic mean of 8.46. Their band comes within 0.02 eV of that edge at a point near k = (0, 0.42, 0), where the gap counts as direct. Their density-of-states mass, with all bands and valleys, is 11.5 mₑ. At the edge's own wavevector, the next band lies 0.18 eV lower. Among the states within 0.1 eV of the edge, that vertical distance falls to about 0.02 eV.", "The remaining notes are on the crystal's structure and ground state.", "The crystal's relaxation moved far from the starting structure."], "on_the_method": {"known_error": "We have no test on bands as narrow as its electrons' and holes', whose masses depend strongly on the functional, and whose real carriers often hop as small polarons."}}, "run_times": {"this_property": ["r²SCAN single point with band energies, 6 runs (26 atoms, 30 k-points): from 10 s (bands at 22 k-points) to 61 s (bands at 320 k-points) on 16 vCPUs (AMD EPYC), summing to 3.6 min.", "r²SCAN single point with band energies (26 atoms, 30 k-points, bands at 2 k-points): 17 s on 4 vCPUs (AMD EPYC).", "BoltzTraP2, band interpolation and Boltzmann transport (26 atoms, 10 bands, 578 irreducible k-points): 20 s on 4 vCPUs (AMD EPYC).", "Together these used 60 vCPU-minutes."]}}